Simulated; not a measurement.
{"formula": "Mg3FeSi2O8", "space_group": "Pmc2_1", "property": "band gap and magnetic moments under pressure", "method": {"name": "r²SCAN+U (U = 2.5 eV on Fe), from cells of slightly less and more volume with the shape and atoms relaxed, at 0 K", "program": "dft", "known_error": "In our tests of r²SCAN on nine mostly stiff crystals without moments, the gap's dE/d ln V was on average 1.0 eV from the measured one and its dE/dP 7 meV per GPa, though a soft crystal's error per GPa can be many times that, and those tests say nothing of a magnet's slopes."}, "notes": ["The remaining notes are on the crystal's structure and ground state.", "In our tests on oxides, the gap in r²SCAN with a U missed measured ones by 0.5 eV on average, and was about as often too wide as too narrow.", "r²SCAN+U can choose the wrong magnetic order, or give one to a crystal that really has none."], "structure": {"cell": {"a": 6.029, "b": 4.757, "c": 10.269}, "sites": [["Mg", "2a", 0, 0.2418, 0], ["Mg", "4c", 0.2502, 0.2518, 0.2773], ["Fe", "2b", 0.5, 0.2691, 0.5557], ["Si", "2a", 0, 0.3212, 0.6846], ["Si", "2b", 0.5, 0.1717, 0.8714], ["O", "2a", 0, 0.018, 0.1858], ["O", "2a", 0, 0.4712, 0.8301], ["O", "2b", 0.5, 0.0195, 0.7263], ["O", "2b", 0.5, 0.4892, 0.3633], ["O", "4c", 0.2129, 0.4726, 0.6142], ["O", "4c", 0.2803, 0.0289, 0.9387]], "relaxed_in": "r²SCAN+U (U = 2.5 eV on Fe)", "starting_structure": "a calculated one from the Materials Project"}, "values": {"gap_slope_with_pressure_meV_per_GPa": 9.1, "gap_slope_with_log_volume_eV": -1.2, "least_direct_gap_slope_with_log_volume_eV": -1.2, "log_moment_slope_with_log_volume": 0.01, "hydrostatic_bulk_modulus_GPa": 133}, "measured": ["Measured on Mg1.50Fe0.50SiO4 (alloy, wadsleyite, Imma): bulk modulus 173 GPa (298 K).", "Measured on Mg1.5Fe0.5SiO4 (alloy, wadsleyite, Imma): bulk modulus 173 GPa (298 K, isothermal)."], "ground_state": {"method": "r²SCAN+U", "program": "dft", "energy_above_hull_meV_per_atom": 1, "band_gap_eV": 3.21, "magnetic_order": "antiferromagnetic"}, "notes_on_the_results": {"notes": ["With 2% less and more volume (steps of 0.02 in ln V), and the shape and atoms relaxed, in the same magnetic order, the pressure changes by +2.77 and −2.53 GPa, which is a bulk modulus of 133 GPa. Each 1% of volume changes a by 0.31%, b by 0.23% and c by 0.47%.", "The r²SCAN+U gap changes by +24 meV when squeezed and by −24 meV when stretched, so dE/d ln V is −1.20 eV and dE/dP is 9.1 meV per GPa.", "The gap stays direct, so the least direct gap has nearly the same slope.", "The integral of the spin density's size, which is 0.29 μB per atom, changes by −0.02% when squeezed and by +0.02% when stretched, so d ln m/d ln V is 0.01."]}, "run_times": {"this_property": ["r²SCAN+U relaxation in a fixed cell, 6 runs (56 atoms, 60 k-points, spin-polarised): from 59 s (2 steps) to 2.5 min (5 steps) on 16 vCPUs (AMD EPYC), summing to 11 min.", "r²SCAN+U single point with band energies, 3 runs (56 atoms, 60 k-points, spin-polarised): from 52 s (bands at 12 k-points) to 77 s (bands at 26 k-points) on 16 vCPUs (AMD EPYC), summing to 3.1 min.", "Together these used 3.7 vCPU-hours."]}}